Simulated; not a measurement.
{"series": "exchange with a surface group, as the crystal changes (reaction: SiH₄(g) + H* → SiH₃* + H₂(g); face: (110); cover of the other sites: H)", "what_changes": "the crystal", "about": "These values are gathered from the members' own records, and the series may have further members that aren't given here. A pair of members is compared in the methods that have both. The methods disagree on it if two put it in opposite orders, each by more than any stated margin, and it's otherwise too close to tell if one is within that margin. Signs are counted likewise. A percentage is null where the mean size is within the margin. Agreement between methods doesn't show that they're right.", "quantities": [{"quantity": "the barrier from the lowest earlier minimum on the surface to the saddle, in eV", "methods_and_checks": ["Plane-wave PAW DFT on slabs in the DFT code, with no zero-point terms. A learned potential proposed the structures, r²SCAN+rVV10 converged them, and any other method is a single point on those. This sort of step hasn't been checked against measurements. Where 17 of our saddles' energies from the gas were set against experiments, mostly for small molecules on silicon and metals, r²SCAN+rVV10 was off by 0.38 eV on average (70% of their mean size), and too low in 16. On the same structures the error was 0.30 eV (55%) in rev-vdW-DF2, 0.28 eV (51%) in RPBE. RPBE has no dispersion term, so can put a state that dispersion binds, as it does a large adsorbed molecule, far too high. The methods' agreement is therefore also counted without it. A value “on a cluster” is a hybrid's on the slab, corrected to the named method on a cluster that is cut from it, and so isn't independent of that hybrid's."], "members": [{"member": "Ge, at a surface Ge atom", "note": "Its own record lists a doubt.", "r²SCAN+rVV10": 2.33, "CCSD(T) on a cluster": 2.54, "HSE06-D3(BJ)": 2.37, "rev-vdW-DF2": 2.22, "RPBE": 2.26, "ωB97M-V": 2.48}, {"member": "Si, at a surface Si atom", "r²SCAN+rVV10": 2.34, "CCSD(T) on a cluster": 2.54, "HSE06-D3(BJ)": 2.38, "rev-vdW-DF2": 2.23, "RPBE": 2.26, "ωB97M-V": 2.49}], "agreement": {"margin": 0.03, "all methods but CCSD(T) on a cluster and RPBE": {"on_each_member's_sign": {"agree": 2, "disagree": 0}, "on_each_pair's_order": {"agree": 0, "disagree": 0, "too_close_to_tell": 1}}, "all methods": {"on_each_member's_sign": {"agree": 2, "disagree": 0}, "on_each_pair's_order": {"agree": 0, "disagree": 0, "too_close_to_tell": 1}}, "HSE06-D3(BJ) against r²SCAN+rVV10": {"on_each_member's_sign": {"agree": 2, "disagree": 0}, "on_each_pair's_order": {"agree": 0, "disagree": 0, "too_close_to_tell": 1}, "mean_difference": 0.04, "mean_absolute_difference_as_percent_of_the_mean_size": 1.7, "mean_absolute_difference_in_changes_between_members_as_percent_of_their_mean_size": null}, "rev-vdW-DF2 against r²SCAN+rVV10": {"on_each_member's_sign": {"agree": 2, "disagree": 0}, "on_each_pair's_order": {"agree": 0, "disagree": 0, "too_close_to_tell": 1}, "mean_difference": -0.11, "mean_absolute_difference_as_percent_of_the_mean_size": 4.7, "mean_absolute_difference_in_changes_between_members_as_percent_of_their_mean_size": null}, "ωB97M-V against r²SCAN+rVV10": {"on_each_member's_sign": {"agree": 2, "disagree": 0}, "on_each_pair's_order": {"agree": 0, "disagree": 0, "too_close_to_tell": 1}, "mean_difference": 0.15, "mean_absolute_difference_as_percent_of_the_mean_size": 6.4, "mean_absolute_difference_in_changes_between_members_as_percent_of_their_mean_size": null}, "CCSD(T) on a cluster against r²SCAN+rVV10": {"on_each_member's_sign": {"agree": 2, "disagree": 0}, "on_each_pair's_order": {"agree": 0, "disagree": 0, "too_close_to_tell": 1}, "mean_difference": 0.205, "mean_absolute_difference_as_percent_of_the_mean_size": 8.8, "mean_absolute_difference_in_changes_between_members_as_percent_of_their_mean_size": null}, "RPBE against r²SCAN+rVV10": {"on_each_member's_sign": {"agree": 2, "disagree": 0}, "on_each_pair's_order": {"agree": 0, "disagree": 0, "too_close_to_tell": 1}, "mean_difference": -0.075, "mean_absolute_difference_as_percent_of_the_mean_size": 3.2, "mean_absolute_difference_in_changes_between_members_as_percent_of_their_mean_size": null}}}, {"quantity": "the largest rise on the whole way from the reactants to the products, any desorption included, in eV", "methods_and_checks": ["Plane-wave PAW DFT on slabs in the DFT code, with no zero-point terms. A learned potential proposed the structures, r²SCAN+rVV10 converged them, and any other method is a single point on those. This sort of step hasn't been checked against measurements. Where 17 of our saddles' energies from the gas were set against experiments, mostly for small molecules on silicon and metals, r²SCAN+rVV10 was off by 0.38 eV on average (70% of their mean size), and too low in 16. On the same structures the error was 0.30 eV (55%) in rev-vdW-DF2, 0.28 eV (51%) in RPBE. RPBE has no dispersion term, so can put a state that dispersion binds, as it does a large adsorbed molecule, far too high. The methods' agreement is therefore also counted without it. A value “on a cluster” is a hybrid's on the slab, corrected to the named method on a cluster that is cut from it, and so isn't independent of that hybrid's."], "members": [{"member": "Ge, at a surface Ge atom", "note": "Its own record lists a doubt.", "r²SCAN+rVV10": 2.33, "CCSD(T) on a cluster": 2.54, "HSE06-D3(BJ)": 2.37, "rev-vdW-DF2": 2.22, "RPBE": 2.33, "ωB97M-V": 2.48}, {"member": "Si, at a surface Si atom", "r²SCAN+rVV10": 2.34, "CCSD(T) on a cluster": 2.54, "HSE06-D3(BJ)": 2.38, "rev-vdW-DF2": 2.23, "RPBE": 2.34, "ωB97M-V": 2.49}], "agreement": {"margin": 0.03, "all methods but CCSD(T) on a cluster and RPBE": {"on_each_member's_sign": {"agree": 2, "disagree": 0}, "on_each_pair's_order": {"agree": 0, "disagree": 0, "too_close_to_tell": 1}}, "all methods": {"on_each_member's_sign": {"agree": 2, "disagree": 0}, "on_each_pair's_order": {"agree": 0, "disagree": 0, "too_close_to_tell": 1}}, "HSE06-D3(BJ) against r²SCAN+rVV10": {"on_each_member's_sign": {"agree": 2, "disagree": 0}, "on_each_pair's_order": {"agree": 0, "disagree": 0, "too_close_to_tell": 1}, "mean_difference": 0.04, "mean_absolute_difference_as_percent_of_the_mean_size": 1.7, "mean_absolute_difference_in_changes_between_members_as_percent_of_their_mean_size": null}, "rev-vdW-DF2 against r²SCAN+rVV10": {"on_each_member's_sign": {"agree": 2, "disagree": 0}, "on_each_pair's_order": {"agree": 0, "disagree": 0, "too_close_to_tell": 1}, "mean_difference": -0.11, "mean_absolute_difference_as_percent_of_the_mean_size": 4.7, "mean_absolute_difference_in_changes_between_members_as_percent_of_their_mean_size": null}, "ωB97M-V against r²SCAN+rVV10": {"on_each_member's_sign": {"agree": 2, "disagree": 0}, "on_each_pair's_order": {"agree": 0, "disagree": 0, "too_close_to_tell": 1}, "mean_difference": 0.15, "mean_absolute_difference_as_percent_of_the_mean_size": 6.4, "mean_absolute_difference_in_changes_between_members_as_percent_of_their_mean_size": null}, "CCSD(T) on a cluster against r²SCAN+rVV10": {"on_each_member's_sign": {"agree": 2, "disagree": 0}, "on_each_pair's_order": {"agree": 0, "disagree": 0, "too_close_to_tell": 1}, "mean_difference": 0.205, "mean_absolute_difference_as_percent_of_the_mean_size": 8.8, "mean_absolute_difference_in_changes_between_members_as_percent_of_their_mean_size": null}, "RPBE against r²SCAN+rVV10": {"on_each_member's_sign": {"agree": 2, "disagree": 0}, "on_each_pair's_order": {"agree": 0, "disagree": 0, "too_close_to_tell": 1}, "mean_difference": 0.0, "mean_absolute_difference_as_percent_of_the_mean_size": 0.0, "mean_absolute_difference_in_changes_between_members_as_percent_of_their_mean_size": null}}}, {"quantity": "the saddle's energy from the gas, in eV", "methods_and_checks": ["Plane-wave PAW DFT on slabs in the DFT code, with no zero-point terms. A learned potential proposed the structures, r²SCAN+rVV10 converged them, and any other method is a single point on those. This sort of step hasn't been checked against measurements. Where 17 of our saddles' energies from the gas were set against experiments, mostly for small molecules on silicon and metals, r²SCAN+rVV10 was off by 0.38 eV on average (70% of their mean size), and too low in 16. On the same structures the error was 0.30 eV (55%) in rev-vdW-DF2, 0.28 eV (51%) in RPBE. RPBE has no dispersion term, so can put a state that dispersion binds, as it does a large adsorbed molecule, far too high. The methods' agreement is therefore also counted without it. A value “on a cluster” is a hybrid's on the slab, corrected to the named method on a cluster that is cut from it, and so isn't independent of that hybrid's."], "members": [{"member": "Ge, at a surface Ge atom", "note": "Its own record lists a doubt.", "r²SCAN+rVV10": 2.21, "CCSD(T) on a cluster": 2.38, "HSE06-D3(BJ)": 2.17, "rev-vdW-DF2": 2.09, "RPBE": 2.33, "ωB97M-V": 2.32}, {"member": "Si, at a surface Si atom", "r²SCAN+rVV10": 2.21, "CCSD(T) on a cluster": 2.38, "HSE06-D3(BJ)": 2.18, "rev-vdW-DF2": 2.08, "RPBE": 2.34, "ωB97M-V": 2.32}], "agreement": {"margin": 0.03, "all methods but CCSD(T) on a cluster and RPBE": {"on_each_member's_sign": {"agree": 2, "disagree": 0}, "on_each_pair's_order": {"agree": 0, "disagree": 0, "too_close_to_tell": 1}}, "all methods": {"on_each_member's_sign": {"agree": 2, "disagree": 0}, "on_each_pair's_order": {"agree": 0, "disagree": 0, "too_close_to_tell": 1}}, "HSE06-D3(BJ) against r²SCAN+rVV10": {"on_each_member's_sign": {"agree": 2, "disagree": 0}, "on_each_pair's_order": {"agree": 0, "disagree": 0, "too_close_to_tell": 1}, "mean_difference": -0.035, "mean_absolute_difference_as_percent_of_the_mean_size": 1.6, "mean_absolute_difference_in_changes_between_members_as_percent_of_their_mean_size": null}, "rev-vdW-DF2 against r²SCAN+rVV10": {"on_each_member's_sign": {"agree": 2, "disagree": 0}, "on_each_pair's_order": {"agree": 0, "disagree": 0, "too_close_to_tell": 1}, "mean_difference": -0.125, "mean_absolute_difference_as_percent_of_the_mean_size": 5.7, "mean_absolute_difference_in_changes_between_members_as_percent_of_their_mean_size": null}, "ωB97M-V against r²SCAN+rVV10": {"on_each_member's_sign": {"agree": 2, "disagree": 0}, "on_each_pair's_order": {"agree": 0, "disagree": 0, "too_close_to_tell": 1}, "mean_difference": 0.11, "mean_absolute_difference_as_percent_of_the_mean_size": 5.0, "mean_absolute_difference_in_changes_between_members_as_percent_of_their_mean_size": null}, "CCSD(T) on a cluster against r²SCAN+rVV10": {"on_each_member's_sign": {"agree": 2, "disagree": 0}, "on_each_pair's_order": {"agree": 0, "disagree": 0, "too_close_to_tell": 1}, "mean_difference": 0.17, "mean_absolute_difference_as_percent_of_the_mean_size": 7.7, "mean_absolute_difference_in_changes_between_members_as_percent_of_their_mean_size": null}, "RPBE against r²SCAN+rVV10": {"on_each_member's_sign": {"agree": 2, "disagree": 0}, "on_each_pair's_order": {"agree": 0, "disagree": 0, "too_close_to_tell": 1}, "mean_difference": 0.125, "mean_absolute_difference_as_percent_of_the_mean_size": 5.7, "mean_absolute_difference_in_changes_between_members_as_percent_of_their_mean_size": null}}}, {"quantity": "the adsorption energy, in eV", "methods_and_checks": ["Plane-wave PAW DFT on slabs in the DFT code, with no zero-point terms. A learned potential proposed the structures, r²SCAN+rVV10 converged them, and any other method is a single point on those. This sort of step hasn't been checked against measurements. Where 17 of our saddles' energies from the gas were set against experiments, mostly for small molecules on silicon and metals, r²SCAN+rVV10 was off by 0.38 eV on average (70% of their mean size), and too low in 16. On the same structures the error was 0.30 eV (55%) in rev-vdW-DF2, 0.28 eV (51%) in RPBE. RPBE has no dispersion term, so can put a state that dispersion binds, as it does a large adsorbed molecule, far too high. The methods' agreement is therefore also counted without it. A value “on a cluster” is a hybrid's on the slab, corrected to the named method on a cluster that is cut from it, and so isn't independent of that hybrid's."], "members": [{"member": "Ge, at a surface Ge atom", "note": "Its own record lists a doubt.", "r²SCAN+rVV10": -0.13, "CCSD(T) on a cluster": -0.16, "HSE06-D3(BJ)": -0.2, "rev-vdW-DF2": -0.13, "RPBE": 0.07, "ωB97M-V": -0.17}, {"member": "Si, at a surface Si atom", "r²SCAN+rVV10": -0.13, "CCSD(T) on a cluster": -0.17, "HSE06-D3(BJ)": -0.2, "rev-vdW-DF2": -0.15, "RPBE": 0.08, "ωB97M-V": -0.17}], "agreement": {"margin": 0.03, "all methods but CCSD(T) on a cluster and RPBE": {"on_each_member's_sign": {"agree": 2, "disagree": 0}, "on_each_pair's_order": {"agree": 0, "disagree": 0, "too_close_to_tell": 1}}, "all methods": {"on_each_member's_sign": {"agree": 0, "disagree": 2}, "on_each_pair's_order": {"agree": 0, "disagree": 0, "too_close_to_tell": 1}}, "HSE06-D3(BJ) against r²SCAN+rVV10": {"on_each_member's_sign": {"agree": 2, "disagree": 0}, "on_each_pair's_order": {"agree": 0, "disagree": 0, "too_close_to_tell": 1}, "mean_difference": -0.07, "mean_absolute_difference_as_percent_of_the_mean_size": 53.8, "mean_absolute_difference_in_changes_between_members_as_percent_of_their_mean_size": null}, "rev-vdW-DF2 against r²SCAN+rVV10": {"on_each_member's_sign": {"agree": 2, "disagree": 0}, "on_each_pair's_order": {"agree": 0, "disagree": 0, "too_close_to_tell": 1}, "mean_difference": -0.01, "mean_absolute_difference_as_percent_of_the_mean_size": 7.7, "mean_absolute_difference_in_changes_between_members_as_percent_of_their_mean_size": null}, "ωB97M-V against r²SCAN+rVV10": {"on_each_member's_sign": {"agree": 2, "disagree": 0}, "on_each_pair's_order": {"agree": 0, "disagree": 0, "too_close_to_tell": 1}, "mean_difference": -0.04, "mean_absolute_difference_as_percent_of_the_mean_size": 30.8, "mean_absolute_difference_in_changes_between_members_as_percent_of_their_mean_size": null}, "CCSD(T) on a cluster against r²SCAN+rVV10": {"on_each_member's_sign": {"agree": 2, "disagree": 0}, "on_each_pair's_order": {"agree": 0, "disagree": 0, "too_close_to_tell": 1}, "mean_difference": -0.035, "mean_absolute_difference_as_percent_of_the_mean_size": 26.9, "mean_absolute_difference_in_changes_between_members_as_percent_of_their_mean_size": null}, "RPBE against r²SCAN+rVV10": {"on_each_member's_sign": {"agree": 0, "disagree": 2}, "on_each_pair's_order": {"agree": 0, "disagree": 0, "too_close_to_tell": 1}, "mean_difference": 0.205, "mean_absolute_difference_as_percent_of_the_mean_size": 157.7, "mean_absolute_difference_in_changes_between_members_as_percent_of_their_mean_size": null}}}, {"quantity": "the reaction energy, in eV", "methods_and_checks": ["Plane-wave PAW DFT on slabs in the DFT code, with no zero-point terms. A learned potential proposed the structures, r²SCAN+rVV10 converged them, and any other method is a single point on those. This sort of step hasn't been checked against measurements. Where 17 of our saddles' energies from the gas were set against experiments, mostly for small molecules on silicon and metals, r²SCAN+rVV10 was off by 0.38 eV on average (70% of their mean size), and too low in 16. On the same structures the error was 0.30 eV (55%) in rev-vdW-DF2, 0.28 eV (51%) in RPBE. RPBE has no dispersion term, so can put a state that dispersion binds, as it does a large adsorbed molecule, far too high. The methods' agreement is therefore also counted without it. A value “on a cluster” is a hybrid's on the slab, corrected to the named method on a cluster that is cut from it, and so isn't independent of that hybrid's."], "members": [{"member": "Ge, at a surface Ge atom", "note": "Its own record lists a doubt.", "r²SCAN+rVV10": -0.23, "CCSD(T) on a cluster": -0.22, "HSE06-D3(BJ)": -0.33, "rev-vdW-DF2": -0.25, "RPBE": 0.05, "ωB97M-V": -0.18}, {"member": "Si, at a surface Si atom", "r²SCAN+rVV10": -0.07, "CCSD(T) on a cluster": -0.05, "HSE06-D3(BJ)": -0.19, "rev-vdW-DF2": -0.11, "RPBE": 0.19, "ωB97M-V": -0.01}], "agreement": {"margin": 0.03, "all methods but CCSD(T) on a cluster and RPBE": {"on_each_member's_sign": {"agree": 1, "disagree": 0, "too_close_to_tell": 1}, "on_each_pair's_order": {"agree": 1, "disagree": 0}}, "all methods": {"on_each_member's_sign": {"agree": 0, "disagree": 2}, "on_each_pair's_order": {"agree": 1, "disagree": 0}}, "HSE06-D3(BJ) against r²SCAN+rVV10": {"on_each_member's_sign": {"agree": 2, "disagree": 0}, "on_each_pair's_order": {"agree": 1, "disagree": 0}, "mean_difference": -0.11, "mean_absolute_difference_as_percent_of_the_mean_size": 73.3, "mean_absolute_difference_in_changes_between_members_as_percent_of_their_mean_size": 12.5}, "rev-vdW-DF2 against r²SCAN+rVV10": {"on_each_member's_sign": {"agree": 2, "disagree": 0}, "on_each_pair's_order": {"agree": 1, "disagree": 0}, "mean_difference": -0.03, "mean_absolute_difference_as_percent_of_the_mean_size": 20.0, "mean_absolute_difference_in_changes_between_members_as_percent_of_their_mean_size": 12.5}, "ωB97M-V against r²SCAN+rVV10": {"on_each_member's_sign": {"agree": 1, "disagree": 0, "too_close_to_tell": 1}, "on_each_pair's_order": {"agree": 1, "disagree": 0}, "mean_difference": 0.055, "mean_absolute_difference_as_percent_of_the_mean_size": 36.7, "mean_absolute_difference_in_changes_between_members_as_percent_of_their_mean_size": 6.2}, "CCSD(T) on a cluster against r²SCAN+rVV10": {"on_each_member's_sign": {"agree": 2, "disagree": 0}, "on_each_pair's_order": {"agree": 1, "disagree": 0}, "mean_difference": 0.015, "mean_absolute_difference_as_percent_of_the_mean_size": 10.0, "mean_absolute_difference_in_changes_between_members_as_percent_of_their_mean_size": 6.2}, "RPBE against r²SCAN+rVV10": {"on_each_member's_sign": {"agree": 0, "disagree": 2}, "on_each_pair's_order": {"agree": 1, "disagree": 0}, "mean_difference": 0.27, "mean_absolute_difference_as_percent_of_the_mean_size": 180.0, "mean_absolute_difference_in_changes_between_members_as_percent_of_their_mean_size": 12.5}}}]}